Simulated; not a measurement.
{"formula": "Ba5In5Si", "space_group": "P-6m2", "property": "relaxed structure and formation energy", "method": {"name": "r²SCAN", "program": "dft", "known_error": "On alloys and other crystals with few anions or none in our tests, it missed measured formation enthalpies by 0.05 eV per atom and volumes by 1.5% on average. Its competing phases and elements may have used any of our builds. Put on one zero, their energies agreed within 0.13 meV per atom in nine of ten, but about one magnetic run in fifty ended in another state."}, "notes": ["The hull is built from a list of measured and predicted phases of these elements, in the same method. Most of those were relaxed by a learned potential and then loosely by DFT, which in a few left the potential's cell as it was.", "The states at the Fermi level are averaged over about 0.1 eV.", "A label such as Ba1 counts that element's sites, in the structure's order.", "The formation energy is relative to bcc Ba, tetragonal In and diamond Si.", "Our list of phases has no other structure of this formula, so none was compared."], "structure": {"cell": {"a": 6.268, "c": 11.438}, "sites": [["Ba", "1a", 0, 0, 0], ["Ba", "2h", "1/3", "2/3", 0.3143], ["Ba", "2i", "2/3", "1/3", 0.1957], ["In", "2g", 0, 0, 0.301], ["In", "3k", 0.8247, 0.1753, 0.5], ["Si", "1c", "1/3", "2/3", 0]], "relaxed_in": "r²SCAN", "before_relaxation": {"source": "a guess, made by putting other elements into a structure that a learned potential had relaxed, and scaling its cell", "space_group": "P-6m2", "cell": {"a": 6.275, "c": 11.436}, "sites": [["Ba", "1a", 0, 0, 0], ["Ba", "2h", "1/3", "2/3", 0.3258], ["Ba", "2i", "2/3", "1/3", 0.1998], ["In", "2g", 0, 0, 0.2955], ["In", "3k", 0.8272, 0.1728, 0.5], ["Si", "1c", "1/3", "2/3", 0]]}}, "values": {"formation_energy_eV_per_atom": -0.505, "energy_above_hull_meV_per_atom": 86, "cohesive_energy_eV_per_atom": 2.95, "band_gap_eV": 0.0, "states_at_fermi_level_per_eV_per_atom": 0.38, "unenhanced_sommerfeld_coefficient_mJ_per_K2_per_mol_of_atoms": 0.9, "density_g_per_cm3": 5.5, "volume_Å3_per_atom": 35.38, "magnetic_order": "none", "dimensions_of_bonding": 3, "is_polar": false, "nearest_neighbours_Å": {"In–In": 2.97, "Ba–In": 3.44, "Ba–Si": 3.6}, "neighbours": {"Ba1": "2 In at 3.44 Å, 3 Si at 3.62 Å and 6 Ba at 4.26 Å", "Ba2": "1 Si at 3.60 Å, 9 In (3 at 3.62 and 6 at 3.79 Å) and 4 Ba (3 at 3.87 and 1 at 4.25 Å)", "Ba3": "6 In (3 at 3.81 and 3 at 3.88 Å), 7 Ba (3 at 3.87, 3 at 4.26 and 1 at 4.48 Å) and 3 Si at 4.26 Å", "In1": "3 In at 2.97 Å and 7 Ba (1 at 3.44, 3 at 3.62 and 3 at 3.81 Å)", "In2": "6 In (4 at 2.97 and 2 at 3.30 Å) and 6 Ba (4 at 3.79 and 2 at 3.88 Å) [icosahedron]", "Si": "5 Ba (2 at 3.60 and 3 at 3.62 Å) [trigonal bipyramid; 6 more Ba at 4.26 Å]"}, "lowest_mixture_of_other_formulas": [{"formula": "BaIn", "space_group": "Cmcm", "share_of_atoms": 0.545, "formation_energy_eV_per_atom": -0.579, "structure_is_from": "the Materials Project"}, {"formula": "BaIn2", "space_group": "Imma", "share_of_atoms": 0.273, "formation_energy_eV_per_atom": -0.655, "structure_is_from": "the Materials Project"}, {"formula": "BaSi", "space_group": "Cmcm", "share_of_atoms": 0.182, "formation_energy_eV_per_atom": -0.531, "structure_is_from": "the Materials Project"}], "energy_above_that_mixture_meV_per_atom": 86}, "notes_on_the_results": {"notes": ["DFT reaches this structure both by itself and after a learned potential has taken the relaxation's first steps. No distortion of lower symmetry was looked for, except any that an order of spins or orbitals brings, so the crystal may be unstable against one.", "No moments survive from a start with parallel spins."]}, "run_times": {"relaxation_and_ground_state": ["The learned potential PET-MAD, first guess at the structure, which DFT may not use (11 atoms): 13 s on 4 vCPUs (AMD EPYC).", "r²SCAN single point, 4 runs (11 atoms): from 13 s (108 k-points, light settings) to 26 s (32 k-points, spin-polarised) on 4 vCPUs (AMD EPYC), summing to 87 s.", "r²SCAN relaxation, 3 runs (11 atoms): from 13 s (144 k-points, 3 steps) to 16 s (144 k-points, 5 steps) on 16 vCPUs (AMD EPYC), summing to 42 s.", "r²SCAN relaxation (11 atoms, 75 k-points, 5 steps): 23 s on 4 vCPUs (AMD EPYC).", "r²SCAN single point with band energies (11 atoms, 196 k-points, bands at 84 k-points): 18 s on 16 vCPUs (AMD EPYC).", "Together these used 24 vCPU-minutes."]}}